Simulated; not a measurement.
{"formula": "AuZn3", "space_group": "Pm-3n", "property": "vacancy", "of": {"defect": "Zn vacancy", "charge": 0}, "method": {"name": "r²SCAN supercell, relaxed in a fixed cell", "program": "dft", "known_error": "In 25 pure metals the vacancy's energy was 0.3 eV from the measured one on average and up to 1.1 eV off; no alloy or metallic compound was checked, and of magnetic compounds only two oxides, whose O vacancies were 0.3 and 0.9 eV too high."}, "notes": ["It is in a supercell of 64 atoms that repeats every 11.1 Å.", "Its cell was run without spin, so no moment was looked for.", "In the compound the chemical potential of Zn is at most its element's, and wherever it is lower, the vacancy costs less by as much.", "The values leave out spin–orbit coupling."], "caution": "Some of these results are doubtful; see the notes after them.", "structure": {"cell": {"a": 7.851}, "sites": [["Au", "2a", 0, 0, 0], ["Au", "6c", 0.25, 0, 0.5], ["Zn", "24k", 0, 0.1637, 0.3001]], "relaxed_in": "r²SCAN", "starting_structure": "a measured one from the Crystallography Open Database"}, "values": {"formation_energy_with_its_atom_put_in_its_element_eV": 0.24, "the_same_with_no_atom_moved_eV": 0.56, "element_as": "hcp Zn (space group P6_3/mmc)", "change_of_net_moment_muB": null}, "ground_state": {"method": "r²SCAN", "program": "dft", "energy_above_hull_meV_per_atom": 0, "magnetic_order": "none"}, "notes_on_the_results": {"notes": ["The energy with no atom moved is rough, since it adds the gain by relaxing as found on the relaxation's coarser k-points.", "Relaxing moves the nearest atoms: 7 Zn by 0.07 to 0.36 Å inwards; 4 Au by 0.05 Å outwards on average. The distances that shorten by 0.4 Å or more, to under 3.6 Å, are 2 Zn–Zn from 3.95 to 3.52 Å.", "The final run's finer k-points lowered the vacancy's energy by 0.24 eV, which is included. A learned potential (PET-OMat) gave DFT its first guess, and found no other low minimum by pushing the atoms around this vacancy. From the undistorted crystal, DFT reached the same energy.", "The remaining notes are on the crystal's structure and ground state.", "Learned potentials relaxed some other structures of this formula and put them higher, and DFT didn't calculate them, so one may still be lower."]}, "run_times": {"this_property": ["The learned potential PET-OMat, relaxations of a supercell with a vacancy (63 atoms, 1 defect position): 22 s on 16 vCPUs (AMD EPYC).", "r²SCAN relaxation in a fixed cell, 3 runs (16 k-points): from 39 s (64 atoms, 4 steps) to 51 s (63 atoms, 5 steps) on 16 vCPUs (Intel Xeon), summing to 2.2 min.", "r²SCAN single point, 3 runs: from 18 s (32 atoms, 432 k-points) to 4.8 min (63 atoms, 6×6×6 k-mesh) on 16 vCPUs (Intel Xeon), summing to 5.7 min.", "r²SCAN single point (32 atoms, 32 k-points): 28 s on 4 vCPUs (Intel Xeon).", "Together these used 2.2 vCPU-hours.", "Its runs, timed or not, include those on the perfect crystal, but not any shared ones behind its element's energy."]}}